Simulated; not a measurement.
{"formula": "LiCaAl3N4", "space_group": "I4_1/a", "property": "band gap", "method": {"name": "HSE06, without phonons or spin–orbit coupling, but for the values that name the coupling", "program": "dft", "known_error": "In our tests on crystals other than halides to which it gave 4 to 6 eV, HSE06 missed 14 measured band gaps by 0.4 eV on average, nearly always too narrow, and 28 edges of absorption by as much, either way."}, "notes": ["HSE06's band edges were sought on its k-mesh, at points where the ground state's bands lie at or near their edges, and where its own levels pointed to a narrower gap. So a place that symmetry doesn't fix is usually taken from those bands, and is only rough.", "Coordinates of k are in the reciprocal axes of the conventional cell."], "values": {"band_gap_eV": 4.26, "gap_type": "indirect", "valence_top_at": "near k = (0, 0, 0.83)", "conduction_bottom_at": "Γ", "least_direct_gap_eV": 4.56, "least_direct_gap_at": "near k = (0, 0, 0.33)", "band_gap_with_spin_orbit_eV": 4.26}, "structure": {"origin_choice": 2, "cell": {"a": 11.144, "c": 12.831}, "sites": [["Li", "16f", 0.0154, 0.1042, 0.3158], ["Ca", "16f", 0.2327, 0.4941, 0.8157], ["Al", "16f", 0.0209, 0.0899, 0.0592], ["Al", "16f", 0.0223, 0.0854, 0.5662], ["Al", "16f", 0.0334, 0.0796, 0.8086], ["N", "16f", 0.0603, 0.4202, 0.9314], ["N", "16f", 0.0654, 0.4072, 0.6908], ["N", "16f", 0.0789, 0.4134, 0.1779], ["N", "16f", 0.0841, 0.4255, 0.4506]], "relaxed_in": "r²SCAN", "starting_structure": "a measured one from the Crystallography Open Database"}, "ground_state": {"method": "r²SCAN", "program": "dft", "energy_above_hull_meV_per_atom": 11, "band_gap_eV": 3.56, "magnetic_order": "none"}, "notes_on_the_results": {"notes": ["Spin–orbit coupling doesn't change the gap in r²SCAN on this structure, and so is taken not to change HSE06's."]}, "run_times": {"this_property": ["HSE06 single point with band energies (72 atoms, 2×2×2 k-mesh, bands at 3 k-points): 31 s on 32 vCPUs (AMD EPYC).", "r²SCAN+SOC single point with band energies (72 atoms, 16 k-points, with a search for the band edges over many further k-points): 56 s on 16 vCPUs (AMD EPYC).", "Together these used 31 vCPU-minutes.", "Of these, the runs added for a study of the band edges with spin–orbit coupling (methods run: r²SCAN+SOC) used 15 vCPU-minutes.", "A calculation may also rest on runs that weren't added for it."]}}